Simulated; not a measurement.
{"formula": "Ti3PtAl2N", "space_group": "Fd-3m", "property": "relaxed structure and formation energy", "method": {"name": "r²SCAN", "program": "dft", "known_error": "On alloys and other crystals with few anions or none in our tests, it missed measured formation enthalpies by 0.05 eV per atom and volumes by 1.5% on average. Its competing phases and elements may have used any of our builds. Put on one zero, their energies agreed within 0.13 meV per atom in nine of ten, but about one magnetic run in fifty ended in another state."}, "notes": ["A learned potential took the relaxation's first steps, and DFT finished it. No distortion of lower symmetry was looked for, except any that an order of spins or orbitals brings, so the crystal may be unstable against one.", "The values with spin–orbit coupling rest on a further run, with no atom moved. All the others leave it out.", "The hull is built from a list of measured and predicted phases of these elements, in the same method. Most of those were relaxed by a learned potential and then loosely by DFT, which in a few left the potential's cell as it was.", "In our tests the cohesive energies of 22 transition metals missed by 0.4 eV per atom on average, and a compound carries its elements' errors in proportion.", "The states at the Fermi level are averaged over about 0.1 eV.", "Our list of phases has no other structure of this formula, so none was compared."], "structure": {"origin_choice": 2, "cell": {"a": 11.523}, "sites": [["Ti", "48f", 0.4426, 0.125, 0.125], ["Pt", "16c", 0, 0, 0], ["Al", "32e", 0.2097, 0.2097, 0.2097], ["N", "16d", 0.5, 0.5, 0.5]], "relaxed_in": "r²SCAN", "before_relaxation": {"source": "a guess, made by putting other elements into another crystal's structure, and relaxing or resizing it with learned potentials", "space_group": "Fd-3m", "origin_choice": 2, "cell": {"a": 11.523}, "sites": [["Ti", "48f", 0.4427, 0.125, 0.125], ["Pt", "16c", 0, 0, 0], ["Al", "32e", 0.2098, 0.2098, 0.2098], ["N", "16d", 0.5, 0.5, 0.5]]}}, "values": {"formation_energy_eV_per_atom": -1.225, "energy_above_hull_meV_per_atom": 0, "cohesive_energy_eV_per_atom": 5.75, "band_gap_eV": 0.0, "states_at_fermi_level_per_eV_per_atom": 0.38, "unenhanced_sommerfeld_coefficient_mJ_per_K2_per_mol_of_atoms": 0.9, "density_g_per_cm3": 7.06, "volume_Å3_per_atom": 13.66, "magnetic_order": "none", "formation_energy_with_spin_orbit_eV_per_atom": -1.226, "band_gap_with_spin_orbit_eV": 0.0, "states_at_fermi_level_with_spin_orbit_per_eV_per_atom": 0.43, "dimensions_of_bonding": 3, "is_polar": false, "nearest_neighbours_Å": {"Ti–N": 2.14, "Pt–Al": 2.5}, "neighbours": {"Ti": "2 N at 2.14 Å (144° apart), 4 Al (2 at 2.70 and 2 at 3.02 Å), 8 Ti (4 at 2.97 and 4 at 3.08 Å) and 2 Pt at 3.01 Å", "Pt": "6 Al at 2.50 Å and 6 Ti at 3.01 Å [icosahedron]", "Al": "3 Pt at 2.50 Å, 6 Ti (3 at 2.70 and 3 at 3.02 Å) and 3 Al at 2.76 Å", "N": "6 Ti at 2.14 Å [NTi₆ octahedron]"}, "lowest_mixture_of_other_formulas": [{"formula": "Ti2AlN", "space_group": "P6_3/mmc", "share_of_atoms": 0.571, "formation_energy_eV_per_atom": -1.288, "structure_is_from": "the Materials Project"}, {"formula": "TiPtAl", "space_group": "P-62c", "share_of_atoms": 0.429, "formation_energy_eV_per_atom": -0.994, "structure_is_by_analogy": true}], "energy_above_that_mixture_meV_per_atom": -63}, "notes_on_the_results": {"notes": ["The formation energy is relative to ω-Ti (lower in r²SCAN than its usual form), fcc Pt, fcc Al and N₂ molecules.", "The relaxed crystal is itself among the listed phases, one built by analogy with a form of Ti₃NiAl₂N.", "No lower state came from starting with parallel spins."]}, "run_times": {"relaxation_and_ground_state": ["The learned potential PET-MAD, first guess at the structure, which DFT may not use (28 atoms): 12 s on 4 vCPUs (AMD EPYC).", "r²SCAN single point, 3 runs (28 atoms): from 15 s (5×5×5 k-mesh, light settings) to 28 s (6×6×6 k-mesh) on 4 vCPUs (Intel Xeon), summing to 71 s.", "r²SCAN single point, 2 runs (28 atoms, 5×5×5 k-mesh, spin-polarised, light settings): 6 to 10 s each on 16 vCPUs.", "r²SCAN relaxation (28 atoms, 5×5×5 k-mesh, 3 steps): 16 s on 16 vCPUs (Intel Xeon).", "r²SCAN single point with band energies (28 atoms, 5×5×5 k-mesh, bands at 29 k-points): 12 s on 16 vCPUs (AMD EPYC).", "r²SCAN single point with density of states (28 atoms, 4×4×4 k-mesh, 8×8×8 k-mesh for the density of states): 6 s on 16 vCPUs (AMD EPYC).", "r²SCAN+SOC single point with density of states (28 atoms, 4×4×4 k-mesh, 8×8×8 k-mesh for the density of states): 25 s on 16 vCPUs (AMD EPYC).", "Together these used 26 vCPU-minutes."]}}